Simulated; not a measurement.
{"formula": "Mg10Si3O14(OH)4", "space_group": "Pnnm", "property": "relaxed structure and ground state", "method": {"name": "PBEsol", "program": "dft", "in_general": "The crystal is relaxed with density functional theory in a plane-wave PAW code, using PBEsol, a GGA functional, with spin. DFT starts from a learned potential's guess (PET-MAD or PET-OMat) where that lies near the starting structure, and from the starting structure too where the guess goes far. A few collinear magnetic orders are tried wherever a moment survives, and the relaxation keeps the starting symmetry unless such an order lowers it. All this is at 0 K, for perfectly ordered crystals, without zero-point energy, spin–orbit coupling, a Hubbard U or long-range dispersion forces."}, "structure": {"cell": {"a": 5.112, "b": 13.983, "c": 8.743}, "sites": [["Mg", "4e", 0, 0, 0.3411], ["Mg", "4f", 0, 0.5, 0.3221], ["Mg", "4g", 0.3336, 0.1745, 0], ["Mg", "8h", 0.1569, 0.823, 0.1761], ["H", "8h", 0.0823, 0.1894, 0.3992], ["Si", "2a", 0, 0, 0], ["Si", "4g", 0.0154, 0.3764, 0], ["O", "4g", 0.0091, 0.2584, 0], ["O", "4g", 0.2949, 0.587, 0], ["O", "4g", 0.3039, 0.9209, 0], ["O", "8h", 0.0207, 0.2464, 0.342], ["O", "8h", 0.1451, 0.0734, 0.1453], ["O", "8h", 0.1684, 0.4141, 0.1567]], "relaxed_in": "PBEsol", "starting_structure": "a published one from the Crystallography Open Database, whose coordinates are uncertain", "before_relaxation": {"space_group": "Pnn2", "cell": {"a": 5.109, "b": 14.024, "c": 8.733}, "sites": [["Mg", "2a", 0, 0, 0], ["Mg", "2a", 0, 0, 0.317], ["Mg", "2b", 0, 0.5, 0.3339], ["Mg", "2b", 0, 0.5, 0.9755], ["Mg", "4c", 0.1539, 0.176, 0.8383], ["Mg", "4c", 0.1642, 0.1775, 0.4873], ["Mg", "4c", 0.1721, 0.3269, 0.1572], ["H", "4c", 0.1, 0.8, 0.0625], ["H", "4c", 0.18, 0.73, 0.2125], ["Si", "2a", 0, 0, 0.6548], ["Si", "4c", 0.0141, 0.6234, 0.6574], ["O", "4c", 0.0048, 0.7402, 0.6555], ["O", "4c", 0.012, 0.7552, 0.0005], ["O", "4c", 0.022, 0.7505, 0.3174], ["O", "4c", 0.144, 0.924, 0.5094], ["O", "4c", 0.147, 0.9298, 0.8006], ["O", "4c", 0.153, 0.5855, 0.5026], ["O", "4c", 0.185, 0.5889, 0.8146], ["O", "4c", 0.1931, 0.5783, 0.1575], ["O", "4c", 0.2088, 0.9153, 0.1689]]}}, "values": {"volume_Å3_per_atom": 8.93, "density_g_per_cm3": 3.29, "formation_energy_eV_per_atom": -2.555, "band_gap_eV": 5.07, "least_direct_gap_eV": 5.07, "magnetic_order": "none"}, "measured": ["Measured at an unlisted temperature: a = 5.089 Å, b = 13.968 Å and c = 8.696 Å (Pacalo and Parise, American Mineralogist 77, 681, 1992; COD 9001445). That crystal was made under high pressure. The relaxed volume is 1.1% larger. In the measured cell, the relaxed fractional coordinates put every atom but H within 0.04 Å of its measured place, and every H within 0.14 Å. A measured place of H is often rough, above all where it was found with X-rays, which hardly see H and put it too near the atom that it is bonded to.", "The calculation began from the structure of COD 9007379 (Koch-Müller et al., Physics and Chemistry of Minerals, 2005)."], "notes_on_the_results": {"notes": ["Relaxed Mg₁₀Si₃O₁₄(OH)₄: space group Pnnm, 70 atoms in the primitive cell, 8.93 Å³ per atom, 3.29 g/cm³", "The crystal began in space group Pnn2 with 70 atoms in the primitive cell, and ended within 0.03 Å of this higher symmetry.", "Neighbours: Mg1, Mg2 and Mg3 have 6 O at 2.01 to 2.28 Å [MgO₆ octahedron, uneven bonds, angles 73 to 100°]. Mg4 has 6 O at 1.97 to 2.19 Å [MgO₆ octahedron, uneven bonds, angles 75 to 100°]. H has 1 O at 0.99 Å, and faces 1 O at 1.79 Å (O–H···O 178°). Si1 has 6 O (4 at 1.79 and 2 at 1.91 Å) [SiO₆ octahedron]. Si2 has 4 O (1 at 1.65, 2 at 1.66 and 1 at 1.67 Å) [SiO₄ tetrahedron]. O1 and O6 have 1 Si at 1.65 to 1.66 Å and 3 Mg at 2.03 to 2.13 Å. O2 has 1 Si at 1.67 Å and 2 Mg at 2.12 Å. O3 has 1 Si at 1.91 Å and 5 Mg (2 at 2.16, 2 at 2.19 and 1 at 2.28 Å). O4 has 1 H at 0.99 Å and 3 Mg (2 at 1.97 and 1 at 2.01 Å). O5 has 1 Si at 1.79 Å and 4 Mg (1 at 2.10 and 3 at 2.13 Å). The shortest Mg–Mg distance is 2.78 Å, Mg–Si 2.98 Å and Si–Si 3.46 Å.", "DFT ends in this structure both from the starting structure and from a learned potential's guess.", "Formation energy: −2.555 eV per atom, from hcp Mg (space group P6_3/mmc), H₂ molecules, Si (space group Fd-3m) and O₂ molecules.", "Magnetism: no moments survive from a start with parallel spins.", "Band gap (PBEsol): 5.07 eV, direct, at Γ."]}, "run_times": {"this_calculation": ["The learned potential PET-MAD, first guess at the structure, which DFT may not use (70 atoms): 20 s on 4 vCPUs (AMD EPYC).", "PBEsol single point, 3 runs (70 atoms): from 15 s (16 k-points, spin-polarised) to 24 s (60 k-points) on 16 vCPUs, summing to 62 s.", "PBEsol relaxation, 2 runs (70 atoms): 20 s (16 k-points, 7 steps) and 27 s (12 k-points, 10 steps) on 16 vCPUs (AMD EPYC).", "PBEsol single point with band energies, 2 runs (70 atoms, 16 k-points): 24 s (bands at 5 k-points) and 39 s (bands at 46 k-points) on 16 vCPUs (Intel Xeon).", "Together these used 47 vCPU-minutes."]}}